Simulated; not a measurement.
{"formula": "Y8GeBi3Te4", "space_group": "R-3m", "property": "optical response and colour of a metal", "method": {"name": "r²SCAN+rVV10", "program": "dft", "known_error": "In our tests on 21 metals, its reflectance near 633 nm missed the measured one by 4 percentage points in the median, but by 19 to 28 in copper, TiN and AuAl₂, and in an earlier test by 38 in VN."}, "notes": ["The spectrum is that of independent particles, without local fields or spin–orbit coupling. The free electrons' damping isn't calculated, but taken as 0.1 eV. The transitions between bands are smeared by 0.1 eV, and their lifetimes, which would smooth peaks and dips, are left out.", "A reflectance is a flat surface's at normal incidence, and the colour is that of its mirror reflection in daylight. They and ε are means over polarisations. The film is free-standing and has that mean ε, and the sunlight is AM1.5G. The sphere is far smaller than the wavelength, and a value for a range is a mean over photon energy. The dip is the lowest clear local minimum from 390 to 750 nm, and its place is only rough.", "The lowest plasmon is taken as the first energy at which ε₁ rises through zero with an ε₂ under 2, or under 5 if that zero is sharp. The strongest peak of energy loss can lie far higher."], "values": {"unscreened_plasma_energy_of_free_electrons_eV": 3.87, "polarisation_of_plasmon_and_onset": "none, as they are those of the mean ε", "lowest_plasmon_eV": 1.09, "interband_onset_eV": null, "width_of_clear_window_above_plasmon_eV": 0.0, "reflectance_percent": {"450 nm": 33, "550 nm": 36, "633 nm": 34, "650 nm": 33}, "permittivity_at_633_nm": {"ε1": 9.8, "ε2": 8.1}, "dip_in_reflectance": {"wavelength_nm": 440, "reflectance_percent": 32}, "interband_ε2": {"0.5 eV": 1.9, "0.75 eV": 1.6, "1 eV": 1.3, "1.25 eV": 2.0, "1.5 eV": 4.8, "2 eV": 8.4, "3 eV": 8.3, "5 eV": 9.9}, "colour_CIELAB": {"L*": 66, "a*": -2, "b*": 3, "C*": 4}, "sunlight_absorbed_by_an_opaque_piece_percent": 62, "daylight_through_a_10_nm_film_percent": 40, "width_of_hyperbolic_range_eV": 0.0, "absorption_of_a_small_sphere_in_water_um2_per_um3": {"400 to 700 nm": 12, "700 to 1350 nm": 11}, "mean_interband_ε2_from_800_to_2500_nm": 2.2}, "structure": {"cell": {"a": 8.742, "c": 21.353}, "sites": [["Y", "6c", 0, 0, 0.2513], ["Y", "18h", 0.158, 0.842, 0.0779], ["Ge", "3a", 0, 0, 0], ["Bi", "9e", 0.5, 0, 0], ["Te", "3b", 0, 0, 0.5], ["Te", "9d", 0.5, 0, 0.5]], "relaxed_in": "r²SCAN+rVV10", "starting_structure": "a guess, made by putting other elements into a known structure and scaling its cell"}, "ground_state": {"method": "r²SCAN+rVV10", "program": "dft", "energy_above_hull_meV_per_atom": 15, "magnetic_order": "none"}, "notes_on_the_results": {"notes": ["With the transitions between bands, the lowest plasmon lies at 1.09 eV, where the mean ε₁ rises through zero and ε₂, with the free electrons' part, is 2.3. With such a loss a zero counts only if its width is under a fifth of its energy, and this one's width is 0.15 eV, which depends on the assumed damping. By axis, the lowest plasmons are: 1.08 eV across c and 1.12 eV along c.", "Up to 8 eV, the mean ε₂ of the transitions between bands has local peaks of 9.9 at 2.2 eV and 11 at 4.1 eV. It is already over 1 at 0.3 eV, the lowest energy that is looked at, so no onset is given. It is over 1 at the plasmon, so no clear window, in which it would stay under 1, opens there.", "Between 0.5 and 5 eV, a small sphere of it in water absorbs with its most prominent peak at 1.00 eV, where its cross-section for each volume is 37 μm² per μm³ and ε is −3.7 + 2.6i for the polarisation that absorbs most. By 5 eV that cross-section has risen further, to 47. The sphere's plasmon needs ε₁ near −3.5 and a small ε₂.", "From 5.26 eV to 5.75 eV, ε₁ is negative for one polarisation and positive for another, and that is the widest of several such stretches. But to count as hyperbolic it has to be larger in size than ε₂ in both, and no such range is 0.05 eV wide. Within that stretch it comes nearest at 5.50 eV, where ε is −0.93 + 9.0i across c and 0.83 + 7.8i along c."]}, "run_times": {"this_property": ["r²SCAN+rVV10 single point with independent-particle optics (16 atoms, 5×5×5 k-mesh, 274 bands, k·p interpolation between the k-points): 75 s on 16 vCPUs (Intel Xeon)."]}}